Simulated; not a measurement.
{"formula": "GaTiVO6", "space_group": "P4_2nm", "property": "Bader charges", "method": {"name": "r²SCAN, with Bader's analysis of the density", "program": "our DFT code", "known_error": "In our tests on over 100 crystals, our DFT code's and VASP's mean charges of an element differed by 0.01 e in the median, and by about 0.3 e at most, in perchlorates, where our DFT code's match a calculation with all the electrons."}, "notes": ["Sites are numbered by element in the order of the structure's list, and are given only where an element's atoms differ by 0.05 e or more.", "A Bader charge is not an oxidation state: in a salt it's usually smaller, and in an alloy it also counts how the atoms share the space.", "Our own script averages the atoms' charges, and gives any maximum of the density on a bond between two like atoms of a non-metal or metalloid to those atoms.", "The remaining notes are on the crystal's structure and ground state.", "The gap in r²SCAN is typically 20 to 30% too narrow, by our tests."], "values": {"mean_charges_e": {"Ga": 2.05, "Ti": 2.37, "V": 2.41, "O": -1.14}, "charges_of_unlike_sites_e": {"O1": -1.1, "O2": -1.17, "O3": -1.15}, "mean_basin_volumes_Å3": {"Ga": 6.9, "Ti": 6.8, "V": 6.2, "O": 11.7}}, "structure": {"cell": {"a": 4.55, "c": 8.7}, "sites": [["Ga", "2a", 0, 0, 0], ["Ti", "2a", 0, 0, 0.3289], ["V", "2a", 0, 0, 0.6629], ["O", "4c", 0.1918, 0.1918, 0.5131], ["O", "4c", 0.1948, 0.1948, 0.8301], ["O", "4c", 0.2033, 0.2033, 0.1718]], "relaxed_in": "r²SCAN", "starting_structure": "a calculated one from the Alexandria database"}, "ground_state": {"method": "r²SCAN", "program": "our DFT code", "energy_above_hull_meV_per_atom": 78, "magnetic_order": "none"}, "run_times": {"this_property": ["Our DFT code, r²SCAN single point with Bader charges (18 atoms, 192 k-points): 27 s on 4 vCPUs (AMD EPYC)."]}}